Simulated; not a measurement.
{"formula": "PdAuTe4", "space_group": "P2/m", "property": "Mössbauer parameters", "of": {"nucleus": "197Au"}, "method": {"name": "r²SCAN+rVV10", "program": "dft", "known_error": "Those of linear gold(I) were 11 to 38% too small, and those of square-planar gold(III) up to 1.9 mm/s off, most of all where the measured one is near zero."}, "notes": ["Spin–orbit coupling is left out, which can move the gradients at and beside Au and Te. In our tests it moved some heavy elements' by next to nothing, and Bi's in Bi₂Se₃ by over half."], "structure": {"cell": {"a": 5.174, "b": 4.092, "c": 7.32, "beta": 89.75}, "sites": [["Pd", "1a", 0, 0, 0], ["Au", "1f", 0, 0.5, 0.5], ["Te", "2m", 0.2536, 0, 0.6723], ["Te", "2n", 0.294, 0.5, 0.1332]], "relaxed_in": "r²SCAN+rVV10", "starting_structure": "a calculated one, made by putting other elements into a structure from the Materials Project or the Crystallography Open Database and relaxing it with the learned potential PET-OMat"}, "values": {"sites": {"Au": {"isomer_shift_mm_per_s": null, "quadrupole_splitting_mm_per_s": 2.27, "Vzz_1e21_V_per_m2": 21.0, "asymmetry": 0.34, "Vzz_axis": "at 87° to its shortest bond (to Te)"}}}, "ground_state": {"method": "r²SCAN+rVV10", "program": "dft", "energy_above_hull_meV_per_atom": 3, "magnetic_order": "none"}, "notes_on_the_results": {"notes": ["The parameters are for atoms at rest. Velocities are for the γ ray of 77.3 keV. The splitting has the sign of eQVzz, for the ground level's tabulated quadrupole moment Q of +547 mb (Stone, IAEA, INDC(NDS)-0833, 2021).", "At Au the isomer shift comes out as +1.89 mm/s.", "By Löwdin's projections in the DFT code, Au's d orbitals hold 9.59 electrons, and dxy + dx²−y² − (dxz + dyz)/2 − dz² is −0.15, with z along the axis of Vzz. These counts move charge from anions to cations, so they compare only between sites with like neighbours, and to about 0.03 electron. A positive imbalance makes Vzz more positive, but uneven p orbitals, which aren't counted, often outweigh it.", "The isomer shift is against a source in Pt, from the density at the nucleus by a straight line that is fitted to the measured shifts of 12 sites. It misses those by nearly a fifth of their range, so the shift isn't given as a value."]}, "run_times": {"this_property": ["r²SCAN+rVV10 single point with electric field gradients (6 atoms, 2,464 k-points): 50 s on 16 vCPUs (Intel Xeon).", "r²SCAN+rVV10 single point with electric field gradients on a coarser k-mesh as a check (6 atoms, 1,188 k-points): 97 s on 4 vCPUs (Intel Xeon).", "r²SCAN+rVV10 single point (6 atoms, 560 k-points): 14 s on 16 vCPUs (AMD EPYC).", "Together these used 24 vCPU-minutes."]}}